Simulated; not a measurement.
{"formula": "InGa2Sb3", "space_group": "Cc", "property": "surface energy and band edges", "of": {"face": "(0 1 0)", "termination": "InGaSb, with Sb at 0.12 Å beneath it as cut"}, "method": {"name": "r²SCAN+rVV10 on a slab, with HSE06 for the band edges that are marked so", "program": "dft", "known_error": "In our tests on ten faces, ionisation energies were on average 0.4 eV off in HSE06 and 0.8 in r²SCAN, and up to 1.1 and 1.7 too low (MgO), and seven faces' affinities 0.3 and 0.4 eV off on average, and up to 0.9 and 1.2; the surface energy is untested."}, "notes": ["The cut breaks 3.6 Ga–Sb (2.65 Å) and 3.6 In–Sb (2.81 Å) bonds per nm², for the two new faces together.", "The slab is bare and stoichiometric. A learned potential (PET-OMat) chose its cut and starting positions, from which r²SCAN+rVV10 relaxed it, with its middle held. A reconstruction may have been missed.", "The remaining notes are on the crystal's structure and ground state.", "The ground state's two gaps alone don't show whether spin–orbit coupling has inverted the bands.", "With spin–orbit coupling a gap in r²SCAN+rVV10 is usually too narrow, unless the bands are inverted, so it needn't be nearer the real one than the gap without."], "caution": "Some of these results are doubtful; see the notes after them.", "values": {"surface_energy_J_per_m2": 0.63, "ionisation_energy_eV": 4.64, "electron_affinity_eV": 4.32, "ionisation_energy_hse06_eV": 4.77, "electron_affinity_hse06_eV": 4.12, "gap_at_face_eV": 0.32, "tensile_surface_stress_averaged_over_directions_N_per_m": 0.4, "outer_atoms_move_out_from_slab_middle_A": {"In": -0.5, "Ga": -0.55, "Sb": 0.25}}, "structure": {"cell": {"a": 7.64, "b": 13.249, "c": 7.629, "beta": 109.3}, "sites": [["In", "4a", 0, 0.0855, 0], ["Ga", "4a", 0.0002, 0.4168, -0.0002], ["Ga", "4a", 0.4995, 0.246, 0.9993], ["Sb", "4a", 0.3652, 0.4079, 0.1119], ["Sb", "4a", 0.3684, 0.2412, 0.6294], ["Sb", "4a", 0.3898, 0.0817, 0.1312]], "relaxed_in": "r²SCAN+rVV10", "starting_structure": "a calculated one from the Alexandria database", "slab": {"atoms": 36, "thickness_A": 19.9, "surface_cell": {"a": 7.63, "b": 7.64, "gamma": 109.3}}}, "ground_state": {"method": "r²SCAN+rVV10", "program": "dft", "energy_above_hull_meV_per_atom": 7, "magnetic_order": "none"}, "notes_on_the_results": {"notes": ["The values leave out spin–orbit coupling, which takes the crystal's gap from 0.32 to 0.10 eV, and can move both band edges. If it inverts the bands, the real face may have states that cross the gap.", "The remaining notes are on the crystal's structure and ground state.", "In r²SCAN+rVV10, a gap as narrow as this crystal's is often half the real one, or less."]}, "run_times": {"this_property": ["The learned potential PET-OMat, first guess at the structure, which DFT may not use (12 atoms): 8 s on 4 vCPUs (Intel Xeon).", "The learned potential PET-OMat, screening and relaxations of candidate slabs, 5 runs (at most 128 atoms): from 48 s (1 face) to 4.6 min (14 faces) on 16 vCPUs, summing to 9.3 min.", "r²SCAN+rVV10 relaxation in a fixed cell, 6 runs (9 k-points, cell with vacuum): from 29 s (24 atoms, 4 steps) to 1.9 min (60 atoms, 7 steps) on 16 vCPUs, summing to 7.2 min.", "r²SCAN+rVV10 single point, 8 runs: from 15 s (12 atoms, 80 k-points) to 6.8 min (12 atoms, 672 k-points) on 4 vCPUs, summing to 16 min.", "r²SCAN+rVV10 single point (36 atoms, 16 k-points, cell with vacuum): 4 s on one H100 GPU.", "r²SCAN+rVV10 single point, 25 runs: from 14 s (12 atoms, 96 k-points) to 7.5 min (72 atoms, 32 k-points, cell with vacuum) on 16 vCPUs (AMD EPYC), summing to 45 min.", "r²SCAN+rVV10 single point with band energies, 3 runs (cell with vacuum): from 75 s (36 atoms, 16 k-points, bands at 20 k-points) to 4.7 min (60 atoms, 12 k-points, bands at 17 k-points) on 16 vCPUs (AMD EPYC), summing to 9.1 min.", "r²SCAN+rVV10 single point with band energies, 2 runs (12 atoms, bands at 1 k-point): 18 s (36 k-points) and 21 s (4×4×4 k-mesh) on 4 vCPUs.", "HSE06 single point with band energies (12 atoms, 36 k-points, bands at 1 k-point): 40 s on 16 vCPUs (AMD EPYC).", "HSE06 single point, 3 runs (cell with vacuum): from 11 min (24 atoms, 9 k-points) to 35 min (36 atoms, 6 k-points) on 16 vCPUs (AMD EPYC), summing to 80 min.", "Together these used 42 vCPU-hours and 4 s of an H100.", "These runs were for 8 cuts of its faces together."]}}